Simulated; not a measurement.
{"formula": "Sc5Zr4Zn", "space_group": "P4/mmm", "property": "relaxed structure and formation energy", "method": {"name": "r²SCAN", "program": "dft", "known_error": "On alloys and other crystals with few anions or none in our tests, it missed measured formation enthalpies by 0.05 eV per atom and volumes by 1.5% on average. Its competing phases and elements may have used any of our builds. Put on one zero, their energies agreed within 0.13 meV per atom in nine of ten, but about one magnetic run in fifty ended in another state."}, "notes": ["A learned potential took the relaxation's first steps, and DFT finished it. No distortion of lower symmetry was looked for, except any that an order of spins or orbitals brings, so the crystal may be unstable against one.", "The hull is built from a list of measured and predicted phases of these elements, in the same method. Most of those were relaxed by a learned potential and then loosely by DFT, which in a few left the potential's cell as it was.", "In our tests the cohesive energies of 22 transition metals missed by 0.4 eV per atom on average, and a compound carries its elements' errors in proportion.", "The states at the Fermi level are averaged over about 0.1 eV.", "A label such as Sc1 counts that element's sites, in the structure's order.", "The formation energy is relative to hcp Sc (ferromagnetic in r²SCAN, unlike the real metal; the moments lower that metal by about 40 meV per Sc atom), ω-Zr (lower in r²SCAN than its usual form) and hcp Zn.", "Our list of phases has no other structure of this formula, so none was compared."], "caution": "Some of these results are doubtful; see the notes after them.", "structure": {"cell": {"a": 3.225, "c": 21.858}, "sites": [["Sc", "1a", 0, 0, 0], ["Sc", "2g", 0, 0, 0.2089], ["Sc", "2g", 0, 0, 0.4179], ["Zr", "2h", 0.5, 0.5, 0.1049], ["Zr", "2h", 0.5, 0.5, 0.3151], ["Zn", "1d", 0.5, 0.5, 0.5]], "relaxed_in": "r²SCAN", "before_relaxation": {"source": "a calculated one from the Alexandria database", "space_group": "P4/mmm", "cell": {"a": 3.216, "c": 21.809}, "sites": [["Sc", "1a", 0, 0, 0], ["Sc", "2g", 0, 0, 0.2079], ["Sc", "2g", 0, 0, 0.4161], ["Zr", "2h", 0.5, 0.5, 0.1047], ["Zr", "2h", 0.5, 0.5, 0.3145], ["Zn", "1d", 0.5, 0.5, 0.5]]}}, "values": {"formation_energy_eV_per_atom": -0.041, "energy_above_hull_meV_per_atom": 56, "cohesive_energy_eV_per_atom": 4.48, "band_gap_eV": 0.0, "states_at_fermi_level_per_eV_per_atom": 1.02, "unenhanced_sommerfeld_coefficient_mJ_per_K2_per_mol_of_atoms": 2.4, "density_g_per_cm3": 4.79, "volume_Å3_per_atom": 22.73, "magnetic_order": "ferrimagnetic", "kind_of_order_is_decided_in_this_method": false, "net_moment_μB_per_formula_unit": 0.05, "dimensions_of_bonding": 3, "is_polar": false, "nearest_neighbours_Å": {"Sc–Zn": 2.9, "Sc–Zr": 3.2, "Sc–Sc": 3.22}, "neighbours": {"Sc1": "4 Sc at 3.22 Å and 8 Zr at 3.23 Å [cuboctahedron]", "Sc2": "8 Zr (4 at 3.22 and 4 at 3.25 Å) and 4 Sc at 3.22 Å [cuboctahedron]", "Sc3": "4 Zn at 2.90 Å, 4 Zr at 3.20 Å and 5 Sc (4 at 3.22 and 1 at 3.59 Å)", "Zr1": "8 Sc (4 at 3.22 and 4 at 3.23 Å) and 4 Zr at 3.22 Å [cuboctahedron]", "Zr2": "8 Sc (4 at 3.20 and 4 at 3.25 Å) and 4 Zr at 3.22 Å [cuboctahedron]", "Zn": "8 Sc at 2.90 Å and 4 Zn at 3.22 Å [distorted cuboctahedron]"}, "lowest_mixture_of_other_formulas": [{"formula": "ScZr8", "space_group": "P6/mmm", "share_of_atoms": 0.45, "formation_energy_eV_per_atom": -0.02, "structure_is_by_analogy": true}, {"formula": "Sc2Zn", "space_group": "Pnma", "share_of_atoms": 0.3, "formation_energy_eV_per_atom": -0.295, "structure_is_from": "OQMD"}, {"formula": "Sc", "share_of_atoms": 0.25}], "energy_above_that_mixture_meV_per_atom": 56}, "notes_on_the_results": {"notes": ["Another order lies about as low in the rougher runs, and the net moment is small, so the kind of order isn't decided.", "DFT often gives a metal weak moments that the real one lacks, so this one's may not be real."]}, "run_times": {"relaxation_and_ground_state": ["The learned potential PET-MAD, first guess at the structure, which DFT may not use (10 atoms): 15 s on 4 vCPUs (AMD EPYC).", "r²SCAN single point, 10 runs: from 9 s (10 atoms, 144 k-points, light settings) to 61 s (20 atoms, 72 k-points, spin-polarised, light settings) on 4 vCPUs (AMD EPYC), summing to 5.0 min.", "r²SCAN single point, 10 runs (spin-polarised): from 12 s (20 atoms, 81 k-points, light settings) to 61 s (20 atoms, 242 k-points) on 16 vCPUs (AMD EPYC), summing to 4.7 min.", "r²SCAN relaxation (10 atoms, 162 k-points, spin-polarised, 5 steps): 29 s on 16 vCPUs (AMD EPYC).", "r²SCAN single point with band energies (10 atoms, 484 k-points, bands at 120 k-points, spin-polarised): 34 s on 16 vCPUs (AMD EPYC).", "Together these used 1.9 vCPU-hours."]}}